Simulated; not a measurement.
{"formula": "C7H11NO8Sr", "space_group": "P-1", "property": "relaxed structure and formation energy", "method": {"name": "r²SCAN+rVV10", "program": "dft", "known_error": "On molecular and organic crystals with hydrogen in our tests, none with a Hubbard U, it put 14 formation energies 0.1 eV per atom below their measured enthalpies, and made volumes 5% too small, on average. Its competing phases and elements may have used any of our builds. Put on one zero, their energies agreed within 0.13 meV per atom in nine of ten, but about one magnetic run in fifty ended in another state."}, "notes": ["DFT took every step of the relaxation. No distortion of lower symmetry was looked for, except any that an order of spins or orbitals brings, so the crystal may be unstable against one.", "The hull is built from a list of measured and predicted phases of these elements, in the same method. Most of those were relaxed by a learned potential and then loosely by DFT, which in a few left the potential's cell as it was.", "The formation energy leaves out zero-point energy, which matters with so much hydrogen.", "An organic compound can lie far above the hull and still keep, since its bonds change only over high barriers.", "The groups are judged by their atoms' distances, and leave out bonds to metals.", "A label such as C1 counts that element's sites, in the structure's order.", "The formation energy is relative to fcc Sr (ferromagnetic in r²SCAN+rVV10, unlike the real metal; the moments lower that metal by about 8 meV per Sr atom), graphite, O₂ molecules, N₂ molecules and H₂ molecules.", "Our list of phases has no other structure of this formula, so none was compared.", "The gap in r²SCAN+rVV10 is typically 20 to 30% too narrow, by our tests."], "values": {"formation_energy_eV_per_atom": -0.938, "energy_above_hull_meV_per_atom": 113, "cohesive_energy_eV_per_atom": 4.84, "band_gap_eV": 3.9, "gap_is_direct": false, "least_direct_gap_eV": 3.92, "density_g_per_cm3": 2.12, "volume_Å3_per_atom": 9.08, "magnetic_order": "none", "covalent_groups_of_non_metals_per_formula_unit": {"C7H3NO4": 1, "H2O": 4}, "dimensions_of_bonding": 1, "is_polar": false, "nearest_neighbours_Å": {"O–H": 0.97, "C–H": 1.08, "C–O": 1.25, "C–N": 1.33, "C–C": 1.39, "Sr–O": 2.56}, "neighbours": {"Sr": "9 O at 2.56 to 2.88 Å", "C1 and C3": "2 O at 1.25 to 1.28 Å (123 to 124° apart) and 1 C at 1.49 to 1.50 Å", "C2 and C6": "1 H at 1.08 to 1.09 Å, 1 N at 1.33 Å and 1 C at 1.39 Å (N–C–C 122 to 123°)", "C4 and C5": "3 C at 1.39 to 1.50 Å", "C7": "1 H at 1.08 Å and 2 C at 1.39 Å (C–C–C 120°)", "O1": "2 H at 0.97 and 0.99 Å (105° apart) and 2 Sr at 2.71 and 2.88 Å (Sr–O–Sr 83°)", "O2 and O6": "1 C at 1.25 to 1.28 Å", "O3, O4 and O8": "2 H at 0.97 to 1.01 Å (102 to 105° apart) and 1 Sr at 2.56 to 2.61 Å", "O5 and O7": "1 C at 1.26 Å and 2 Sr at 2.56 to 2.74 Å", "N": "2 C at 1.33 Å (119° apart)", "H1": "1 O at 0.99 Å, facing 1 O at 1.74 Å (O–H···O 173°)", "H2, H3, H5, H8 and H9": "1 O at 0.97 to 0.98 Å, facing 1 O at 1.80 to 1.90 Å (O–H···O 165 to 178°)", "H4": "1 O at 0.97 Å, facing 1 O at 2.26 Å (O–H···O 140°)", "H6, H10 and H11": "1 C at 1.08 to 1.09 Å", "H7": "1 O at 1.01 Å, facing 1 N at 1.66 Å (O–H···N 171°)"}, "shortest_distances_of_other_pairs_Å": {"Sr–C": 3.06, "Sr–Sr": 3.71}, "lowest_mixture_of_other_formulas": [{"formula": "H2O", "space_group": "R-3", "share_of_atoms": 0.321, "formation_energy_eV_per_atom": -1.067, "structure_is_from": "the Materials Project"}, {"formula": "(NH4)2CO3·H2O", "space_group": "Pnma", "share_of_atoms": 0.304, "formation_energy_eV_per_atom": -0.855, "structure_is_from": "OQMD"}, {"formula": "C", "share_of_atoms": 0.196}, {"formula": "SrCO3", "space_group": "Pnma", "share_of_atoms": 0.179, "formation_energy_eV_per_atom": -2.512, "structure_is_from": "the Materials Project"}], "energy_above_that_mixture_meV_per_atom": 113}, "structure": {"cell": {"a": 6.901, "b": 8.373, "c": 10.628, "alpha": 62.53, "beta": 73.43, "gamma": 71.05}, "sites": [["Sr", "2i", 0.2191, 0.4172, 0.0994], ["C", "2i", 0.2285, 0.088, 0.6883], ["C", "2i", 0.272, 0.6462, 0.5312], ["C", "2i", 0.3229, 0.5982, 0.7718], ["C", "2i", 0.376, 0.6735, 0.6117], ["C", "2i", 0.406, 0.1803, 0.6077], ["C", "2i", 0.4822, 0.7842, 0.3215], ["C", "2i", 0.4624, 0.2368, 0.4599], ["O", "2i", 0.0343, 0.2227, 0.042], ["O", "2i", 0.1344, 0.0562, 0.6207], ["O", "2i", 0.1504, 0.1391, 0.3336], ["O", "2i", 0.1724, 0.646, 0.2121], ["O", "2i", 0.1763, 0.5155, 0.8311], ["O", "2i", 0.1806, 0.0497, 0.8227], ["O", "2i", 0.43, 0.6154, 0.8414], ["O", "2i", 0.4855, 0.8084, 0.9957], ["N", "2i", 0.3249, 0.6996, 0.3893], ["H", "2i", 0.0381, 0.8796, 0.9023], ["H", "2i", 0.059, 0.0714, 0.3328], ["H", "2i", 0.0523, 0.7488, 0.1877], ["H", "2i", 0.1409, 0.1836, 0.9734], ["H", "2i", 0.1467, 0.1069, 0.4351], ["H", "2i", 0.1446, 0.5767, 0.5835], ["H", "2i", 0.2217, 0.6582, 0.2876], ["H", "2i", 0.3845, 0.7433, 0.072], ["H", "2i", 0.3979, 0.9042, 0.9256], ["H", "2i", 0.3817, 0.2122, 0.3994], ["H", "2i", 0.5205, 0.8237, 0.2062]], "relaxed_in": "r²SCAN+rVV10", "before_relaxation": {"source": "a measured one from the Crystallography Open Database", "space_group": "P-1", "cell": {"a": 7.066, "b": 8.308, "c": 10.368, "alpha": 69.41, "beta": 72.14, "gamma": 75.94}, "sites": [["Sr", "2i", 0.2272, 0.3885, 0.1001], ["C", "2i", 0.2433, 0.093, 0.6741], ["C", "2i", 0.2638, 0.6316, 0.5456], ["C", "2i", 0.3187, 0.5871, 0.7858], ["C", "2i", 0.3702, 0.6602, 0.6264], ["C", "2i", 0.4192, 0.1885, 0.5922], ["C", "2i", 0.4648, 0.7752, 0.3373], ["C", "2i", 0.4694, 0.2479, 0.445], ["O", "2i", 0.0709, 0.1773, 0.0431], ["O", "2i", 0.1397, 0.0688, 0.6068], ["O", "2i", 0.1428, 0.1437, 0.3264], ["O", "2i", 0.1474, 0.6295, 0.2188], ["O", "2i", 0.1586, 0.5229, 0.846], ["O", "2i", 0.2056, 0.0464, 0.8087], ["O", "2i", 0.4405, 0.5893, 0.8517], ["O", "2i", 0.477, 0.8411, 0.9823], ["N", "2i", 0.3096, 0.6872, 0.4042], ["H", "2i", 0.0046, 0.8998, 0.9043], ["H", "2i", 0.0584, 0.0684, 0.3369], ["H", "2i", 0.0576, 0.704, 0.1992], ["H", "2i", 0.1198, 0.1596, 0.9611], ["H", "2i", 0.1409, 0.1189, 0.4112], ["H", "2i", 0.1531, 0.5694, 0.5936], ["H", "2i", 0.1808, 0.6501, 0.2806], ["H", "2i", 0.3855, 0.7842, 0.0417], ["H", "2i", 0.3922, 0.8936, 0.9213], ["H", "2i", 0.3939, 0.2257, 0.3931], ["H", "2i", 0.4977, 0.8151, 0.2365]]}}, "measured": ["Measured at 100 K: a = 7.066 Å, b = 8.308 Å, c = 10.368 Å, α = 69.41°, β = 72.14° and γ = 75.94° (Aghabozorg et al., Acta Crystallographica E, 2008; COD 2217665). The relaxed volume is 5.1% smaller. In the measured cell, the relaxed fractional coordinates put the farthest atom 0.40 Å from its measured place."], "notes_on_the_results": {"notes": ["Its volume ends 5% smaller than in the measured structure from which it began. The calculation leaves out thermal and zero-point expansion.", "Through its 9 O, Sr shares a face with 1 Sr, and an edge with 1 Sr. That count leaves out C and N.", "The strongest bonds, judged by their lengths, form chains, and the shortest contact between those is N–H at 1.66 Å. Between atoms other than H it is O–N at 2.66 Å.", "Started from a learned potential's guess instead, DFT ends with 38 of the 56 atoms over 0.15 Å from the places that are given, by up to 0.70 Å for H, in a cell that is strained by up to 17%. That is 96 meV higher for all 56 atoms together.", "No moments survive from a start with parallel spins.", "The band gap is indirect, from the zone-boundary point k = (0, 0.5, 0) to a point near k = (0.17, 0.07, 0.07). The least direct gap lies at a point near k = (−0.09, 0.27, 0.57). Here k is in the reciprocal axes of the conventional cell."]}, "run_times": {"relaxation_and_ground_state": ["The learned potential PET-MAD, first guess at the structure, which DFT may not use (56 atoms): 28 s on 4 vCPUs (Intel Xeon).", "r²SCAN+rVV10 single point, 2 runs (56 atoms, spin-polarised): 18 s (18 k-points) and 22 s (24 k-points) on 16 vCPUs (AMD EPYC).", "r²SCAN+rVV10 relaxation, 7 runs (56 atoms): from 14 s (24 k-points, 2 steps) to 37 s (90 k-points, 2 steps) on 16 vCPUs (AMD EPYC), summing to 2.7 min.", "r²SCAN+rVV10 single point with band energies, 3 runs (56 atoms, 24 k-points): from 13 s (bands at 15 k-points) to 34 s (bands at 94 k-points) on 16 vCPUs (AMD EPYC), summing to 69 s.", "Together these used 74 vCPU-minutes."]}}